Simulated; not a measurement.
{"formula": "LaSc2Mg", "space_group": "Immm", "property": "orbital make-up of the electronic states", "method": {"name": "r²SCAN, with Löwdin's projections of the states", "program": "our DFT code", "known_error": "In our tests on 61 crystals, our DFT code and VASP agreed within 0.05 eV on a centre and 1 point on a share nine times in ten, but another choice of orbitals often changes a share by 10 to 60% of itself, and typically moves a centre by 0.1 eV, or by 0.3 for an early metal's d and 0.7 for a metal's p."}, "notes": ["Our DFT code projects the states on free atoms' orbitals, made orthogonal by Löwdin's method, and our own script averages over energy, so counts and shares are approximate.", "A shell's centre is the mean energy of the middle 80% of its filled states, over all its element's atoms, and its marks are the means around their 10% and 90% points. Its count includes its share of the bonds, so a formally empty shell has one too.", "Energies are from the Fermi level, and states are counted down to −12 eV, or −17 for La 5d and Sc 3d. A shell may have gaps between its marks, so its centre is a mean and needn't be a level. Weight in a distant band can pull a mark far out, and the centre too.", "Densities of states are of both spins, and are converged to about 5%, except beside narrow peaks and in dips. Those at the Fermi level are averaged over about 0.1 eV, so beside a steep edge they take in its tail.", "The rest of the states lies in shells that aren't named, such as most elements' outer s, or in no orbital, as between the atoms. Most metals' empty p shells aren't projected on, so their neighbours' counts and shares take in part of that weight.", "The d shells of La and Sc are wide enough to take in part of the neighbours' states, so their weight in the filled states and at the Fermi level can be too high.", "The f shell of La is empty in the free atom, so its count is mixed in from other states, and its weight in the filled states and at the Fermi level depends much on the projection."], "caution": "The crystal's structure or ground state is in some doubt; see the notes after the results.", "structure": {"cell": {"a": 3.626, "b": 5.561, "c": 10.946}, "sites": [["La", "2a", 0, 0, 0], ["Sc", "4j", 0.5, 0, 0.2729], ["Mg", "2c", 0.5, 0.5, 0]], "relaxed_in": "r²SCAN", "starting_structure": "a calculated one from the Alexandria database"}, "values": {"filled_shells": {"La 5d": {"electrons_per_atom": 2.9, "centre_eV": -1.15, "lower_mark_eV": -2.8, "upper_mark_eV": -0.3}, "La 4f": {"electrons_per_atom": 0.1, "centre_eV": -0.52, "lower_mark_eV": -1.5, "upper_mark_eV": -0.1}, "Sc 3d": {"electrons_per_atom": 1.8, "centre_eV": -0.79, "lower_mark_eV": -2.1, "upper_mark_eV": -0.1}}, "states_at_the_fermi_level_per_eV_per_atom": 0.88, "mean_states_per_eV_per_atom_in_ranges_from_the_fermi_level": {"−1.5 to 0 eV": 1.1, "−0.3 to 0 eV": 1.13, "0 to 0.3 eV": 0.89, "0 to 1.5 eV": 1.4}, "shares_at_the_fermi_level_percent": {"Sc 3d": 59, "La 5d": 22, "La 4f": 4, "the rest": 15}, "states_at_the_fermi_level_per_eV_per_atom_of_its_element": {"La 5d": 0.77, "La 4f": 0.13, "Sc 3d": 1.05}}, "ground_state": {"method": "r²SCAN", "program": "our DFT code", "energy_above_hull_meV_per_atom": 97, "magnetic_order": "antiferromagnetic"}, "notes_on_the_results": {"notes": ["Within 1.5 eV of the Fermi level the density of states, per eV and atom and averaged over about 0.1 eV, is highest (2.24) at +1.35 eV. Within 1.5 eV of the Fermi level it is lowest (0.60) at the lower end of that range.", "The remaining notes are on the crystal's structure and ground state.", "Only some starts reach its moments, and DFT often gives such a metal moments that the real one lacks, so this one's may not be real."]}, "run_times": {"this_property": ["Our DFT code, r²SCAN single point with density of states (8 atoms, 280 k-points, 1,296-point k-mesh for the density of states, spin-polarised): 2.9 min on 16 vCPUs (Intel Xeon)."]}}